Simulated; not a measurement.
{"material": "amorphous SiO₂/largely crystalline HfO₂ with an oxide layer of 75% Ca and 25% Sn", "family": "dipole layers between amorphous silica and largely crystalline hafnia", "design": {"dopant": "Sn", "codopant": "Ca", "share": 75}, "added_cations_1e14_per_cm2": {"Ca": 5.44, "Sn": 1.81}, "method": "Learned potentials made this structure. NEP89 quenched the two films, and PET-MAD relaxed them, and then, with every mass set to 25 u, melted the middle of the stack at 5000 K, held it at 3200 K for 4.5 ps, cooled it to 1400 K in 9 ps and then to 100 K, and relaxed it. r²SCAN at 500 eV (PAW, Γ point, dipole correction) then relaxed it for up to 12 steps, towards 0.12 eV/Å. Atoms tagged 0 stayed where the potentials put them, and those tagged 2 moved as one body. The undoped stacks' and crystalline oxides' values were calculated beforehand in the DFT code, with the same PAW files. A threshold shift is the vacuum step of a blank, which is the same stack with a layer of HfO₂, less this stack's.", "check_against_measurements": "This method missed its check: for six elements, differences between mean shifts were 0.32 V off, where 0.25 was allowed and predicting no change gives 0.44. That supports a large change's direction, and not its size. The other quantities are unchecked. No measured shift was compared for Ca. No measured shift was compared for Sn.", "limits": "There is no silicon channel, gate metal or fixed charge, and the layer was put at the interface by hand. The potentials have no explicit long-range electrostatics. PET-MAD's energies favour large dipoles more than r²SCAN's do, so it probably exaggerates differences between layers. The slab's free faces can set its gap. The melt's height is fixed by an assumed volume for each oxide, which the added thickness mostly repeats.", "note": "This is one small glass. Its step scatters from glass to glass by 0.6 to 1.2 V, depending on the layer, so only the mean of many is a prediction. A state's shares are as the DFT code divides it among the atoms, and another division would give other shares.", "zero_of_the_shifts": "The blank only adds HfO₂ to HfO₂, which should shift nothing, yet its vacuum step lies 0.26 ± 0.05 V from that of the stack with no layer, for an unknown cause. So the zero of these shifts is unsure by about that much, and those from the blank were mostly more negative than the measured ones.", "threshold_shift_of_all_cells_V": {"mean": -0.666, "standard_error": 0.08, "cells": 123, "mean_from_the_stack_with_no_layer": -0.394}, "r2SCAN": {"vacuum_step_hafnia_less_silica_eV": 1.006, "slab_gap_eV": 2.86, "highest_filled_state_shares": {"O": 0.95, "Si": 0.0, "Hf": 0.05, "Sn": 0.0, "Ca": 0.0}, "lowest_empty_state_shares": {"O": 0.6, "Si": 0.05, "Hf": 0.04, "Sn": 0.28, "Ca": 0.03}, "threshold_shift_V": -2.423, "largest_force_left_eV_per_angstrom": 0.11, "dopants": {"Ca": {"effective_coordination_number": 4.8, "oxygen_bond_angstrom": 2.317, "share_of_its_oxygens_on_Si": 0.54, "share_of_its_oxygens_on_Hf": 0.5}, "Sn": {"effective_coordination_number": 5.05, "oxygen_bond_angstrom": 2.051, "share_of_its_oxygens_on_Si": 0.6, "share_of_its_oxygens_on_Hf": 0.4}}, "Si_O_Si_bridges": 43, "oxygens_on_one_Si": 11, "O_O_bonds": 0}, "structure_from_the_learned_potentials": {"cell_angstrom": [10.5, 10.5, 29.0], "elements": "O O O O O O Si O O O O O Si Si O O Si O O Si O O Si Si O O O Si O Si Si O O O O O Si O O O Si O O Si Si Si O Si Si Si Si Si O O Si Si O O O O O Si O O Si O O O O O O O Hf O Hf Hf O Hf Hf Hf O Hf O O O O O O O Hf Hf O Hf Hf O O O O Hf O O O Hf O O O O Hf O O O O O Hf O O O Hf Hf Hf O Hf O O O Hf Hf O O O O O O O O O O Hf Hf O O O Hf O O O Sn O O Ca Ca Sn Ca O Ca O Ca O O O Ca O", "tags": "110111010000111101000011111101010110011010100010111110011111100110000001211121212222122121212111212211212112111221112111122221221122122221211122111111111111111111", "positions_angstrom": [[5.189, 6.136, 16.28], [4.617, 1.414, 13.123], [5.738, 10.232, 6.406], [0.11, 3.348, 12.491], [3.192, 6.123, 13.655], [4.073, 0.37, 10.825], [6.43, 6.566, 7.634], [7.707, 5.491, 12.963], [1.25, 0.537, 7.519], [0.655, 1.933, 5.399], [3.642, 8.702, 6.844], [6.142, 5.999, 9.156], [6.725, 4.205, 12.823], [4.962, 6.575, 10.193], [10.033, 1.415, 9.267], [5.863, 9.683, 12.523], [0.728, 7.141, 8.035], [4.891, 2.551, 9.544], [9.621, 7.134, 5.488], [8.644, 1.46, 8.373], [10.139, 5.967, 7.793], [3.02, 0.403, 5.726], [3.777, 5.055, 12.541], [10.466, 10.037, 12.631], [7.881, 8.05, 12.78], [9.113, 0.359, 12.467], [0.128, 8.93, 11.465], [1.335, 3.498, 13.443], [0.461, 9.756, 5.293], [6.234, 8.13, 12.798], [0.999, 1.764, 8.556], [4.039, 5.464, 10.986], [2.16, 6.698, 7.383], [9.484, 6.557, 11.301], [6.702, 3.84, 11.194], [4.944, 6.432, 6.92], [1.363, 0.512, 5.903], [7.671, 2.458, 9.259], [1.163, 4.869, 14.413], [7.773, 0.113, 8.147], [3.788, 1.315, 9.551], [8.379, 9.39, 5.977], [8.695, 6.288, 16.328], [7.14, 9.61, 7.034], [4.124, 10.233, 6.783], [3.674, 7.267, 7.555], [6.477, 1.287, 11.203], [10.28, 2.947, 6.383], [0.38, 7.381, 11.116], [1.454, 6.414, 13.814], [4.63, 1.173, 14.752], [6.361, 2.582, 10.225], [1.383, 2.446, 14.737], [0.056, 8.493, 7.44], [9.87, 8.713, 5.987], [5.228, 0.528, 11.95], [1.328, 0.435, 12.755], [0.952, 7.276, 9.625], [5.206, 4.641, 13.229], [1.543, 7.399, 15.138], [10.444, 9.483, 14.223], [9.252, 5.818, 6.436], [8.962, 2.128, 6.921], [5.63, 7.362, 11.466], [8.77, 6.676, 12.758], [9.746, 4.379, 5.792], [3.961, 7.389, 9.15], [6.796, 8.162, 7.697], [7.65, 5.815, 6.842], [4.055, 0.388, 8.277], [0.745, 3.134, 7.699], [2.262, 1.889, 9.546], [5.205, 6.679, 22.176], [8.714, 4.187, 19.908], [5.13, 0.137, 18.299], [8.603, 5.576, 18.342], [5.205, 2.795, 23.65], [6.807, 7.507, 16.284], [3.455, 4.091, 23.28], [1.798, 0.443, 18.334], [1.705, 2.796, 23.652], [6.956, 9.342, 23.277], [10.455, 0.312, 21.891], [6.955, 2.841, 21.695], [3.339, 9.639, 17.85], [5.208, 8.047, 23.648], [5.205, 10.488, 23.702], [4.504, 2.609, 15.459], [3.453, 2.84, 21.695], [1.714, 5.712, 18.436], [3.455, 9.342, 23.277], [9.546, 9.652, 18.623], [6.953, 4.091, 23.28], [10.488, 3.167, 19.652], [5.0, 9.562, 19.845], [1.711, 1.721, 20.026], [3.455, 0.313, 21.888], [8.424, 8.849, 15.99], [8.703, 6.678, 22.178], [10.459, 8.092, 21.691], [1.634, 9.48, 19.703], [8.782, 1.661, 19.86], [10.456, 9.339, 23.279], [3.495, 1.597, 18.106], [3.456, 5.564, 21.891], [9.036, 6.835, 19.913], [5.222, 1.718, 20.013], [1.705, 6.677, 22.175], [0.121, 1.949, 17.988], [8.813, 1.511, 15.985], [5.783, 8.982, 17.102], [8.706, 8.046, 23.649], [8.705, 10.488, 23.707], [7.025, 2.888, 19.517], [1.756, 4.241, 19.845], [3.28, 4.484, 17.826], [10.456, 2.839, 21.698], [8.899, 0.802, 17.877], [10.451, 8.225, 19.584], [3.522, 3.026, 19.541], [0.345, 7.295, 17.728], [5.206, 1.428, 22.177], [3.456, 8.091, 21.693], [1.705, 5.237, 23.703], [5.205, 5.237, 23.704], [5.003, 5.826, 18.334], [1.705, 1.428, 22.179], [8.706, 2.797, 23.652], [6.874, 6.612, 18.161], [7.568, 3.865, 17.72], [8.702, 5.237, 23.706], [6.954, 5.564, 21.89], [1.666, 6.925, 20.037], [6.959, 8.092, 21.692], [1.705, 8.046, 23.646], [6.958, 0.316, 21.889], [1.706, 10.487, 23.705], [3.448, 8.348, 19.602], [10.454, 4.091, 23.281], [0.944, 10.369, 16.566], [4.801, 6.817, 20.026], [0.007, 4.623, 17.956], [8.707, 1.429, 22.181], [10.453, 5.564, 21.892], [5.859, 7.801, 14.326], [7.37, 3.013, 13.645], [10.092, 7.773, 15.817], [3.422, 0.061, 15.034], [2.778, 3.768, 12.693], [10.146, 3.322, 16.091], [3.763, 8.328, 16.005], [1.47, 0.406, 14.758], [3.723, 4.598, 15.509], [1.411, 6.762, 12.204], [8.893, 2.369, 11.779], [5.323, 4.125, 19.382], [8.014, 10.443, 14.444], [3.274, 7.031, 17.954], [6.901, 1.273, 18.062], [6.027, 0.577, 15.241], [6.794, 2.64, 15.94], [9.969, 6.761, 13.877]]}, "structure_after_r2SCAN": {"cell_angstrom": [10.5, 10.5, 29.0], "elements": "O O O O O O Si O O O O O Si Si O O Si O O Si O O Si Si O O O Si O Si Si O O O O O Si O O O Si O O Si Si Si O Si Si Si Si Si O O Si Si O O O O O Si O O Si O O O O O O O Hf O Hf Hf O Hf Hf Hf O Hf O O O O O O O Hf Hf O Hf Hf O O O O Hf O O O Hf O O O O Hf O O O O O Hf O O O Hf Hf Hf O Hf O O O Hf Hf O O O O O O O O O O Hf Hf O O O Hf O O O Sn O O Ca Ca Sn Ca O Ca O Ca O O O Ca O", "tags": "110111010000111101000011111101010110011010100010111110011111100110000001211121212222122121212111212211212112111221112111122221221122122221211122111111111111111111", "positions_angstrom": [[5.274, 6.083, 16.118], [4.701, 1.485, 13.007], [5.738, 10.232, 6.406], [0.21, 3.388, 12.252], [3.22, 6.088, 13.564], [4.093, 0.355, 10.786], [6.43, 6.566, 7.634], [7.716, 5.538, 12.846], [1.25, 0.537, 7.519], [0.655, 1.933, 5.399], [3.642, 8.702, 6.844], [6.142, 5.999, 9.156], [6.776, 4.228, 12.742], [4.968, 6.581, 10.174], [10.031, 1.411, 9.256], [5.932, 9.709, 12.431], [0.728, 7.141, 8.035], [4.881, 2.565, 9.513], [9.621, 7.134, 5.488], [8.644, 1.46, 8.373], [10.139, 5.967, 7.793], [3.02, 0.403, 5.726], [3.83, 5.024, 12.479], [10.537, 10.077, 12.471], [7.923, 8.08, 12.666], [9.201, 0.429, 12.307], [0.143, 8.957, 11.314], [1.378, 3.482, 13.281], [0.461, 9.756, 5.293], [6.277, 8.155, 12.713], [0.999, 1.764, 8.556], [4.084, 5.438, 10.93], [2.16, 6.698, 7.383], [9.519, 6.568, 11.201], [6.724, 3.859, 11.116], [4.944, 6.432, 6.92], [1.363, 0.512, 5.903], [7.667, 2.501, 9.177], [1.176, 4.844, 14.258], [7.773, 0.113, 8.147], [3.79, 1.324, 9.544], [8.379, 9.39, 5.977], [8.751, 6.286, 16.165], [7.14, 9.61, 7.034], [4.124, 10.233, 6.783], [3.674, 7.267, 7.555], [6.52, 1.285, 11.088], [10.28, 2.947, 6.383], [0.41, 7.401, 11.058], [1.482, 6.399, 13.707], [4.698, 1.153, 14.623], [6.367, 2.605, 10.16], [1.395, 2.412, 14.545], [0.056, 8.493, 7.44], [9.87, 8.713, 5.987], [5.282, 0.544, 11.869], [1.434, 0.415, 12.581], [1.016, 7.27, 9.589], [5.258, 4.625, 13.17], [1.578, 7.399, 15.001], [10.496, 9.501, 14.039], [9.252, 5.818, 6.436], [8.962, 2.128, 6.921], [5.64, 7.399, 11.399], [8.803, 6.702, 12.657], [9.746, 4.379, 5.792], [3.961, 7.389, 9.15], [6.796, 8.162, 7.697], [7.65, 5.815, 6.842], [4.055, 0.388, 8.277], [0.745, 3.134, 7.699], [2.266, 1.895, 9.53], [5.246, 6.646, 21.983], [8.753, 4.151, 19.719], [5.172, 0.118, 18.137], [8.651, 5.549, 18.187], [5.245, 2.762, 23.456], [6.86, 7.489, 16.153], [3.496, 4.058, 23.086], [1.844, 0.413, 18.161], [1.746, 2.762, 23.458], [6.997, 9.309, 23.084], [10.496, 0.279, 21.698], [6.996, 2.808, 21.502], [3.397, 9.614, 17.666], [5.248, 8.014, 23.454], [5.246, 10.454, 23.508], [4.55, 2.56, 15.372], [3.494, 2.807, 21.501], [1.771, 5.682, 18.26], [3.496, 9.308, 23.084], [9.605, 9.613, 18.415], [6.994, 4.058, 23.086], [10.536, 3.138, 19.468], [5.054, 9.525, 19.662], [1.743, 1.694, 19.831], [3.496, 0.28, 21.694], [8.481, 8.851, 15.822], [8.744, 6.644, 21.984], [10.499, 8.059, 21.498], [1.688, 9.451, 19.519], [8.829, 1.631, 19.65], [10.496, 9.306, 23.085], [3.524, 1.571, 17.931], [3.497, 5.531, 21.697], [9.094, 6.81, 19.719], [5.267, 1.679, 19.81], [1.746, 6.644, 21.982], [0.175, 1.913, 17.795], [8.876, 1.499, 15.807], [5.832, 8.965, 16.924], [8.746, 8.013, 23.455], [8.746, 10.455, 23.513], [7.056, 2.855, 19.337], [1.798, 4.214, 19.66], [3.344, 4.441, 17.668], [10.497, 2.806, 21.504], [8.947, 0.771, 17.704], [10.514, 8.206, 19.418], [3.562, 2.996, 19.364], [0.417, 7.279, 17.557], [5.247, 1.395, 21.983], [3.497, 8.057, 21.499], [1.746, 5.204, 23.509], [5.246, 5.204, 23.511], [5.081, 5.784, 18.18], [1.746, 1.394, 21.986], [8.747, 2.764, 23.459], [6.933, 6.612, 18.009], [7.562, 3.875, 17.545], [8.742, 5.204, 23.512], [6.994, 5.53, 21.696], [1.712, 6.896, 19.845], [7.0, 8.059, 21.498], [1.746, 8.013, 23.453], [6.998, 0.282, 21.696], [1.747, 10.454, 23.511], [3.505, 8.319, 19.418], [10.495, 4.058, 23.088], [1.02, 10.325, 16.374], [4.854, 6.789, 19.838], [0.051, 4.606, 17.773], [8.748, 1.396, 21.987], [10.494, 5.53, 21.698], [5.876, 7.794, 14.209], [7.477, 3.045, 13.524], [10.141, 7.77, 15.704], [3.498, 0.028, 14.824], [2.853, 3.73, 12.593], [10.198, 3.304, 15.931], [3.81, 8.29, 15.842], [1.545, 0.382, 14.587], [3.782, 4.557, 15.412], [1.467, 6.798, 12.115], [8.932, 2.434, 11.671], [5.367, 4.095, 19.242], [8.111, 10.443, 14.287], [3.342, 6.987, 17.764], [6.944, 1.255, 17.858], [6.108, 0.557, 15.056], [6.855, 2.614, 15.804], [10.01, 6.764, 13.751]]}, "run_times": ["melt and quench of 2 cells with the learned potential PET-MAD, 64 runs (162 atoms): 1,901 to 6,134 s each on 4 vCPUs (AMD EPYC, Intel Xeon).", "r²SCAN relaxation, 128 runs (162 atoms): 123 to 1,045 s each on 16 vCPUs (AMD EPYC, Intel Xeon).", "HSE06 single point, 4 runs (162 atoms): 644 to 1,051 s each on 16 vCPUs (Intel Xeon)."]}